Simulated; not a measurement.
{"formula": "La5Rh4", "space_group": "Pnma", "property": "Bader charges", "method": {"name": "r²SCAN, with Bader's analysis of the density", "program": "our DFT code", "known_error": "In our tests on over 100 crystals, our DFT code's and VASP's mean charges of an element differed by 0.01 e in the median, and by about 0.3 e at most, in perchlorates, where our DFT code's match a calculation with all the electrons."}, "notes": ["Sites are numbered by element in the order of the structure's list, and are given only where an element's atoms differ by 0.05 e or more.", "A Bader charge is not an oxidation state: in a salt it's usually smaller, and in an alloy it also counts how the atoms share the space.", "Our own script averages the atoms' charges, and gives any maximum of the density on a bond between two like atoms of a non-metal or metalloid to those atoms.", "Electrons between the atoms, as in an electride, count as an atom's unless the density has a maximum there."], "values": {"mean_charges_e": {"La": 1.23, "Rh": -1.54}, "charges_of_unlike_sites_e": {"La1": 1.13, "La2": 1.29, "La3": 1.22, "Rh1": -1.46, "Rh2": -1.47, "Rh3": -1.62}, "mean_basin_volumes_Å3": {"La": 22.9, "Rh": 27.3}}, "structure": {"cell": {"a": 7.585, "b": 15.257, "c": 7.737}, "sites": [["La", "4c", 0.1841, 0.25, 0.0277], ["La", "8d", 0.0156, 0.5896, 0.6825], ["La", "8d", 0.1629, 0.623, 0.1658], ["Rh", "4c", 0.0306, 0.25, 0.6117], ["Rh", "4c", 0.2879, 0.25, 0.3587], ["Rh", "8d", 0.1869, 0.0365, 0.9667]], "relaxed_in": "r²SCAN", "starting_structure": "a calculated one from the Materials Project"}, "ground_state": {"method": "r²SCAN", "program": "our DFT code", "energy_above_hull_meV_per_atom": 27, "magnetic_order": "none"}, "run_times": {"this_property": ["Our DFT code, r²SCAN single point with Bader charges (36 atoms, 100 k-points): 1.7 min on 16 vCPUs (AMD EPYC)."]}}